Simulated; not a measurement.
{"formula": "Ba2UF8", "space_group": "I4/mmm", "property": "Bader charges", "method": {"name": "r²SCAN+U (U = 1 eV on uranium), with Bader's analysis of the density", "program": "our DFT code", "known_error": "In our tests on over 100 crystals, our DFT code's and VASP's mean charges of an element differed by 0.01 e in the median, and by about 0.3 e at most, in perchlorates, where our DFT code's match a calculation with all the electrons."}, "notes": ["A Bader charge is not an oxidation state: in a salt it's usually smaller, and in an alloy it also counts how the atoms share the space.", "Our own script averages the atoms' charges, and gives any maximum of the density on a bond between two like atoms of a non-metal or metalloid to those atoms.", "The values leave out spin–orbit coupling.", "The remaining notes are on the crystal's structure and ground state.", "The ground state's moments on uranium are the spins alone, without the orbital moments that spin–orbit coupling brings. The real moments on uranium, and their order, may be quite different, or they may vanish.", "An order of f orbitals can distort a crystal far more here than it really does.", "In our tests on UO₂, CeO₂ and CeF₃, the gap in r²SCAN+U was about 1 to 3 eV too narrow (against the measured gaps in Chen and Kaltsoyannis, J. Phys. Chem. C 126, 11426, 2022; Lukens et al., Chemical Science, 2023; and Itoh et al., Journal of Luminescence, 2009).", "With spin–orbit coupling a gap in r²SCAN+U is usually too narrow, so it needn't be nearer the real one than the gap without.", "r²SCAN+U can choose the wrong magnetic order, or give one to a crystal that really has none."], "caution": "The crystal's structure or ground state is in some doubt; see the notes after the results.", "structure": {"cell": {"a": 6.306, "c": 11.187}, "sites": [["Ba", "4d", 0, 0.5, 0.25], ["U", "2a", 0, 0, 0], ["F", "16m", 0.2082, 0.2082, 0.1213]], "relaxed_in": "r²SCAN+U (U = 1 eV on uranium)", "starting_structure": "a calculated one, made by putting other elements into a structure from the Materials Project or the Crystallography Open Database and relaxing it with the learned potential PET-OMat"}, "values": {"mean_charges_e": {"Ba": 1.75, "U": 2.89, "F": -0.8}, "mean_basin_volumes_Å3": {"Ba": 24.9, "U": 16.2, "F": 16.1}}, "ground_state": {"method": "r²SCAN+U", "program": "our DFT code", "energy_above_hull_meV_per_atom": 48, "magnetic_order": "ferromagnetic", "kind_of_order_is_decided_in_this_method": false}, "notes_on_the_results": {"notes": ["The basins leave out 12% of the cell, where the density is under 0.001 electrons per bohr³.", "The remaining notes are on the crystal's structure and ground state.", "The crystal lies 48 meV per atom above another structure of this formula, one from Alexandria in space group C2/m.", "The magnetic order is undecided, since the lowest states are too close to rank with confidence.", "An order of the f orbitals strains the crystal by up to 1.2% and shifts atoms by up to 0.03 Å, which is averaged out in the structure that is given."]}, "run_times": {"this_property": ["Our DFT code, r²SCAN+U single point with Bader charges (11 atoms, 180 k-points, spin-polarised): 41 s on 16 vCPUs (Intel Xeon)."]}}